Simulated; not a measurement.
{"formula": "WB", "space_group": "I4_1/amd", "property": "the elastic constants, and the bulk, shear and Young's moduli", "method": {"name": "small strains, starting from the crystal as relaxed in vdW-DF-cx", "program": "VASP 6.6.1", "run_in": "vdW-DF-cx", "as_run": ["VASP strained the relaxed crystal, in vdW-DF-cx."], "in_general": "The cell is strained slightly along each independent direction, its atoms are relaxed, and the elastic constants are read from the stresses, in the ground state's own method and magnetic order. The moduli are Hill's means for a dense polycrystal at 0 K. They say how a perfect crystal gives at first, and nothing of when it yields or breaks. Our DFT code, VASP or ABINIT gives the forces and stresses, and our own scripts fit the constants to them. Outside our DFT code they also relax the atoms, and they correct VASP's stress for its cutoff."}, "notes": ["VASP strained the relaxed crystal, in vdW-DF-cx."], "values": {"bulk_modulus_in_GPa": 356, "shear_modulus_in_GPa": 210, "Young's_modulus_in_GPa": 526}, "structure": {"origin_choice": 2, "cell": {"a": 3.129, "c": 16.891}, "sites": [["W", "8e", 0, 0.25, 0.0722], ["B", "8e", 0, 0.25, 0.2185]], "relaxed_in": "vdW-DF-cx", "starting_structure": "a measured one from the Crystallography Open Database"}, "notes_on_the_results": {"notes": ["Elastic constants in GPa (atoms relaxed under strains of about 2%, x along a and y in the plane of a and b): C₁₁ = 575, C₁₂ = 248, C₁₃ = 240, C₃₃ = 603, C₄₄ = 230, C₆₆ = 263.", "A polycrystal, by Hill's mean: bulk modulus 356 GPa, shear modulus 210 GPa, Young's modulus 526 GPa, Poisson's ratio 0.25."]}, "run_times": {"this_calculation": ["The learned potential PET-OMat, finite-difference Hessian to precondition DFT's relaxation, 4 runs (8 atoms): 9 to 10 s each on 4 vCPUs (AMD EPYC), summing to 38 s.", "VASP, vdW-DF-cx relaxation in a fixed cell for the elastic constants, 4 runs (8 atoms, 22×22×22 k-mesh): from 26 min (2 steps) to 2.0 h (3 steps) on 16 vCPUs, summing to 4.6 h.", "Together these used 74 vCPU-hours."]}}